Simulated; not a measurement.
{"material": "Ta2Be", "structure_type": "space group I4/mcm", "space_group": "I4/mcm (140)", "method": "Plane-wave PAW DFT, on a perfect, fully ordered crystal. r²SCAN, PBEsol and RPBE each relaxed it at 0 K within its space group, and searched its primitive cell for a lower electronic or magnetic state. Each keeps its own lattice. The main method is r²SCAN, whose lattice and moments any further method takes, with no such search. Spin–orbit coupling is left out unless it's named. The linearised Boltzmann equation was solved with harmonic phonons and their couplings from density-functional perturbation theory. It leaves out thermal expansion, anharmonicity, defects, and scattering by other electrons or by spins. A mean resistivity is that of the mean conductivity. A mean free path is the Fermi surface's ρλ over the resistivity, unless it's weighted by the current.", "lab_check": "This method missed its lab check. At room temperature the main method differed from the measured phonon-limited resistivities of 10 compounds by a factor of 1.6 on average (7 too low). Studies of one compound can differ by 70%. It differed from 16 less certain values, most of which include defects' resistance, by a factor of 1.9 on average (15 too low).", "conventional_cell_by_method": {"r²SCAN": {"a_A": 6.0134, "c_A": 4.8921}, "PBEsol": {"a_A": 5.9884, "c_A": 4.8356}, "RPBE": {"a_A": 6.0732, "c_A": 4.9356}}, "primitive_cell_in_r²SCAN": {"vectors_A": [[-3.0067, 3.0067, 2.446], [3.0067, -3.0067, 2.446], [3.0067, 3.0067, -2.446]], "fractional_sites": [["Ta", 0.6603, 0.1603, 0.8206], ["Ta", 0.3397, 0.8397, 0.1794], ["Ta", 0.1603, 0.3397, 0.5], ["Ta", 0.8397, 0.6603, 0.5], ["Be", 0.25, 0.25, 0.0], ["Be", 0.75, 0.75, 0.0]]}, "doubts": ["Some of these results are doubtful; see the notes after them."], "by_method": {"r²SCAN": {"resistivity_uohm_cm": {"295 K": {"along a": 36.0, "along c": 22.7, "mean": 30.1}, "373 K": {"along a": 47.1, "along c": 29.5, "mean": 39.3}, "673 K": {"along a": 89.5, "along c": 55.5, "mean": 74.3}}, "at_295_K": {"mean_free_path_nm": {"along a": 3.85, "along c": 4.03}, "current_weighted_mean_free_path_nm": {"along a": 4.27, "along c": 4.38}}, "on_the_0_K_Fermi_surface": {"electron_phonon_coupling": 0.493, "transport_coupling": {"along a": 0.524, "along c": 0.49}, "log_mean_phonon_meV": 15.8, "squared_plasma_energy_eV2": {"along a": 16.3, "along c": 23.9}}}, "PBEsol": {"resistivity_uohm_cm": {"295 K": {"along a": 43.0, "along c": 24.8, "mean": 34.5}, "373 K": {"along a": 55.2, "along c": 31.8, "mean": 44.3}, "673 K": {"along a": 97.6, "along c": 57.1, "mean": 79.0}}, "at_295_K": {"mean_free_path_nm": {"along a": 3.14, "along c": 2.97}, "current_weighted_mean_free_path_nm": {"along a": 3.74, "along c": 3.4}}, "on_the_0_K_Fermi_surface": {"electron_phonon_coupling": 0.604, "transport_coupling": {"along a": 0.606, "along c": 0.625}, "log_mean_phonon_meV": 14.6, "squared_plasma_energy_eV2": {"along a": 15.4, "along c": 27.0}}}, "RPBE": {"resistivity_uohm_cm": {"295 K": {"along a": 39.6, "along c": 24.3, "mean": 32.7}, "373 K": {"along a": 51.5, "along c": 31.5, "mean": 42.5}, "673 K": {"along a": 96.9, "along c": 58.9, "mean": 79.7}}, "at_295_K": {"mean_free_path_nm": {"along a": 3.52, "along c": 3.72}, "current_weighted_mean_free_path_nm": {"along a": 3.96, "along c": 4.08}}, "on_the_0_K_Fermi_surface": {"electron_phonon_coupling": 0.494, "transport_coupling": {"along a": 0.523, "along c": 0.492}, "log_mean_phonon_meV": 15.0, "squared_plasma_energy_eV2": {"along a": 15.0, "along c": 22.3}}}, "r²SCAN with spin–orbit coupling": {"resistivity_uohm_cm": {"295 K": {"along a": 39.5, "along c": 25.3, "mean": 33.3}, "373 K": {"along a": 51.6, "along c": 33.0, "mean": 43.4}, "673 K": {"along a": 97.9, "along c": 62.3, "mean": 82.3}}, "at_295_K": {"mean_free_path_nm": {"along a": 3.58, "along c": 3.77}, "current_weighted_mean_free_path_nm": {"along a": 3.94, "along c": 4.03}}, "on_the_0_K_Fermi_surface": {"electron_phonon_coupling": 0.495, "transport_coupling": {"along a": 0.529, "along c": 0.493}, "log_mean_phonon_meV": 15.8, "squared_plasma_energy_eV2": {"along a": 15.3, "along c": 21.6}}}}, "mean_resistivity_at_295_K": {"range_across_methods_as_percent_of_their_mean": 13.0, "over_copper's_in_the_same_functional": {"r²SCAN": 18.2, "PBEsol": 21.3, "RPBE": 17.5, "r²SCAN with spin–orbit coupling": 20.1}}, "convergence_in_r²SCAN_at_295_K": {"meshes": {"electrons": [16, 16, 16], "phonons": [4, 4, 4], "scattering": [16, 16, 16]}, "compared_with": {"electrons": [24, 24, 24], "phonons": [6, 6, 6], "scattering": [24, 24, 24]}, "largest_change_of_the_resistivity_along_an_axis_percent": -0.2}, "notes_on_the_results": {"doubts": ["By 673 K its mean free path is as short as 1.4 nm, or a few atomic spacings, where the Boltzmann equation is unreliable."]}, "run_times": ["r²SCAN relaxation of the crystal, with a search for lower electronic states, in the DFT code (6 atoms): 197 s on 32 vCPUs (AMD EPYC).", "PBEsol relaxation of the crystal, with a search for lower electronic states, in the DFT code (6 atoms): 165 s on 32 vCPUs (Intel Xeon).", "RPBE relaxation of the crystal, with a search for lower electronic states, in the DFT code (6 atoms): 128 s on 32 vCPUs (AMD EPYC).", "r²SCAN phonons and phonon-limited resistivity, in the DFT code (6 atoms): 1,411 s on 32 vCPUs (AMD EPYC).", "PBEsol phonons and phonon-limited resistivity, in the DFT code, 2 runs (6 atoms): 883 to 1,528 s each on 32 vCPUs (AMD EPYC, AMD EPYC 9755).", "RPBE phonons and phonon-limited resistivity, in the DFT code (6 atoms): 147 s on one H100.", "r²SCAN with spin–orbit coupling phonons and phonon-limited resistivity, in the DFT code (6 atoms): 637 s on one H100.", "r²SCAN phonons and phonon-limited resistivity, in the DFT code, 2 runs (6 atoms): 176 to 739 s each on one H100.", "RPBE phonons and phonon-limited resistivity, in the DFT code (6 atoms): 1,497 s on 32 vCPUs (AMD EPYC).", "r²SCAN with spin–orbit coupling phonons and phonon-limited resistivity, in the DFT code (6 atoms): 34,480 s on 32 vCPUs (Intel Xeon)."]}